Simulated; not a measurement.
{"material": "amorphous Zr₃₂Si₁₇Te₅₁ oxide", "nominal_atomic_percent": {"O": 66.67, "Si": 5.67, "Te": 17.0, "Zr": 10.67}, "how_its_cells_were_made": "The learned potential PET-MAD-S 1.6 cooled 6 melts of about 100 atoms (starting temperature 3300 to 4000 K) at 73 to 89 K/ps, with its pressure corrected to DFT's, to 45% of their starting temperature, and then to 300 K in a few ps. VASP, in r²SCAN+rVV10 without spin, then relaxed each glass's atoms and volume at 0 K. Springs kept the hot anions from pairing. So fast a quench leaves more disorder than a real glass has, and the composition may really crystallise or unmix.", "cell": "Number 6 of 6. One cell's values scatter about the glass's.", "atoms_in_the_cell": {"O": 66, "Si": 6, "Te": 17, "Zr": 10}, "structure": {"method": "A learned potential's quench, last relaxed in r²SCAN+rVV10 by our DFT code.", "cubic_cell_side_angstrom": 11.291, "positions_angstrom": {"O": [[11.27, 2.75, 10.89], [3.13, 6.68, 9.11], [11.19, 7.26, 9.42], [2.82, 0.74, 5.81], [9.54, 4.75, 3.62], [2.37, 10.54, 8.07], [7.56, 6.23, 2.54], [10.2, 4.26, 6.67], [0.72, 10.25, 5.67], [4.36, 6.06, 6.1], [6.93, 0.74, 0.18], [10.0, 8.77, 4.93], [11.27, 5.51, 0.23], [1.48, 0.39, 10.29], [0.55, 4.59, 8.97], [10.95, 6.99, 2.98], [7.31, 8.22, 8.1], [6.77, 4.79, 6.83], [4.69, 8.53, 7.82], [5.2, 7.19, 3.4], [8.2, 10.87, 7.65], [9.87, 1.42, 6.17], [3.5, 3.86, 9.92], [5.19, 0.16, 6.59], [5.82, 4.7, 3.94], [5.18, 5.85, 1.19], [0.87, 4.44, 2.96], [9.64, 0.58, 9.8], [2.79, 5.73, 0.38], [7.13, 6.69, 5.12], [4.98, 2.78, 1.07], [9.3, 7.44, 0.2], [4.06, 3.2, 7.41], [4.77, 10.57, 0.61], [1.85, 6.77, 4.68], [6.6, 4.69, 10.8], [7.8, 3.4, 1.9], [8.56, 3.08, 10.31], [5.83, 5.88, 8.75], [2.17, 3.03, 1.15], [3.27, 8.04, 1.78], [5.86, 2.75, 9.37], [10.59, 10.29, 7.8], [1.42, 1.79, 8.02], [10.76, 11.2, 3.83], [8.17, 2.77, 7.76], [11.16, 0.38, 1.02], [5.68, 10.23, 3.31], [7.16, 9.37, 0.36], [5.96, 10.4, 9.56], [8.04, 10.7, 4.84], [6.21, 2.25, 5.41], [9.02, 5.55, 8.88], [8.97, 9.4, 9.77], [3.68, 2.83, 4.93], [9.94, 9.49, 2.18], [3.67, 1.28, 9.19], [1.93, 4.79, 6.49], [0.13, 9.48, 10.72], [10.35, 2.23, 2.7], [5.05, 7.74, 10.57], [0.68, 2.76, 5.01], [2.96, 10.0, 4.14], [6.16, 8.95, 5.81], [3.5, 0.9, 2.52], [2.01, 10.29, 1.2]], "Si": [[6.43, 6.18, 3.75], [4.29, 2.77, 8.97], [2.2, 0.63, 8.87], [6.19, 10.62, 11.16], [9.37, 10.61, 8.79], [0.88, 10.69, 0.15]], "Te": [[9.75, 0.26, 2.25], [11.23, 9.02, 3.56], [4.77, 1.06, 4.94], [3.71, 8.43, 9.47], [11.22, 7.52, 0.03], [10.72, 5.82, 8.12], [7.79, 8.08, 10.37], [10.14, 2.41, 9.46], [2.52, 10.11, 6.05], [11.24, 5.6, 4.23], [3.49, 1.65, 0.82], [3.71, 6.29, 2.24], [2.56, 6.54, 6.43], [7.04, 9.25, 4.13], [0.89, 2.47, 3.15], [8.89, 3.03, 6.05], [8.8, 4.98, 1.87]], "Zr": [[6.21, 6.97, 6.98], [1.42, 4.35, 10.92], [4.68, 5.64, 10.53], [6.81, 2.73, 0.24], [6.3, 10.12, 7.61], [2.14, 2.74, 6.41], [9.91, 10.72, 5.95], [7.29, 4.36, 8.85], [5.29, 4.01, 5.71], [3.73, 9.96, 2.31]]}}, "density": {"method": "The volume that VASP's r²SCAN+rVV10 gave after the learned potential's quench.", "known_error": "It was 4% from the measured density (root mean square) in 45 oxide glasses and dense films.", "g_per_cm3": 4.97}, "thermal_conductivity": {"method": "Calculated by the harmonic theory of Allen and Feldman, in r²SCAN+rVV10 without spin, by our plane-wave PAW DFT code. That relaxed the cell's atoms again at its volume, to 0.003 eV/Å, and found its force constants by perturbation theory, at 500 eV and Γ. They were interpolated to 4×4×4 wavevectors, with the long-ranged forces of the Born charges. A mode's diffusivity sums its couplings to the others by the heat flux, and we gave that sum's delta function a Gaussian's standard deviation of 1.1 meV, which is four spacings of the lower half of the modes. The modes have Bose–Einstein statistics, and the structure is frozen at every temperature. Anharmonicity, the long free paths of sound waves, any electrons' heat and a film's interfaces are left out.", "known_error": "It usually reads low, and it failed its check on films. For about 55 bulk oxide glasses at room temperature, it gave a median 0.8 of the measured value, and 0.65 to 1.1 for eight in ten. About a quarter of those were measured as diffusivities, which we multiplied by our own heat capacities. For 19 oxide and nitride films the median was 0.8 too, but that range was 0.5 to 1.6, and it predicted the changes between one laboratory's films no better than assuming none. In–Zn and In–Ga–Zn oxides read 0.45 to 0.75, and no oxide of Hf or Zr could be checked. Other temperatures are nearly unchecked, and the cold values can be much lower still, as Si₃N₄'s was at 100 K.", "at_300_k_w_per_m_k": 0.6, "along_x_y_and_z_at_300_k_w_per_m_k": [0.579, 0.625, 0.596], "by_temperature_w_per_m_k": {"100 K": 0.33, "150 K": 0.436, "200 K": 0.509, "250 K": 0.562, "300 K": 0.6, "400 K": 0.648, "500 K": 0.676, "600 K": 0.693}}, "dielectric_response": {"method": "Perturbation theory in r²SCAN+rVV10 by our DFT code, on a shifted 2×2×2 mesh, with the ions' part from the harmonic modes at Γ. One soft mode can dominate that part in a cell.", "known_error": "These weren't themselves checked against measurements. In 356 oxide cells both constants were a median 2% above those of a method in VASP, whose static constant erred by about 25% against measured oxides. That one was 1.6 to 1.8 times too high for five of nine films with much La or Zr, and only 0.4 to 0.6 of the four highest measured constants, those of Nb₂O₅, SrTa₂O₆, LaLuO₃ and a bismuth borate.", "electronic_dielectric_constant": 4.07, "static_dielectric_constant": 15.4, "mean_born_charges_e": {"O": -2.17, "Si": 3.79, "Te": 4.05, "Zr": 5.18}}, "run_times": ["r²SCAN+rVV10 relaxation, perturbation theory with a field and Allen–Feldman sums in our DFT code (99 atoms): 638 s on 16 vCPUs (AMD EPYC)."]}